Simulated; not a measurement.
{"formula": "CsKNbSeS2", "space_group": "P-1", "property": "relaxed structure and formation energy", "method": {"name": "r²SCAN+rVV10", "program": "dft"}, "notes": ["DFT took every step of the relaxation. No distortion of lower symmetry was looked for, except any that an order of spins or orbitals brings, so the crystal may be unstable against one.", "The hull is built from a list of measured and predicted phases of these elements, in the same method. Most of those were relaxed by a learned potential and then loosely by DFT, which in a few left the potential's cell as it was.", "In our tests the cohesive energies of 22 transition metals missed by 0.4 eV per atom on average, and a compound carries its elements' errors in proportion.", "A label such as S1 counts that element's sites, in the structure's order.", "Our list of phases has no other structure of this formula, so none was compared.", "The gap in r²SCAN+rVV10 is typically 20 to 30% too narrow, by our tests."], "values": {"formation_energy_eV_per_atom": -1.388, "energy_above_hull_meV_per_atom": 49, "cohesive_energy_eV_per_atom": 4.28, "band_gap_eV": 1.12, "gap_is_direct": false, "least_direct_gap_eV": 1.33, "density_g_per_cm3": 3.42, "volume_Å3_per_atom": 33.01, "magnetic_order": "none", "dimensions_of_bonding": 3, "is_polar": false, "nearest_neighbours_Å": {"Nb–S": 2.26, "Nb–Se": 2.41, "K–S": 3.23, "Cs–S": 3.53}, "neighbours": {"Cs": "4 S (2 at 3.53, 1 at 3.73 and 1 at 3.80 Å) and 3 Se (1 at 3.64, 1 at 3.66 and 1 at 3.68 Å) [distorted CsS₄Se₃ pentagonal bipyramid; 1 more S at 4.51 Å]", "K": "5 S at 3.23 to 3.85 Å and 2 Se at 3.26 and 3.34 Å", "Nb": "3 S (1 at 2.26 and 2 at 2.38 Å), 1 Se at 2.41 Å and 1 Nb at 2.93 Å [NbS₃Se tetrahedron, angles 104 to 113°]", "Se": "1 Nb at 2.41 Å, 2 K at 3.26 and 3.34 Å and 3 Cs (1 at 3.64, 1 at 3.66 and 1 at 3.68 Å)", "S1": "1 Nb at 2.26 Å, 3 K (1 at 3.23, 1 at 3.44 and 1 at 3.85 Å) and 2 Cs at 3.53 Å", "S2": "2 Nb at 2.38 Å (76° apart), 2 K at 3.30 and 3.44 Å and 2 Cs at 3.73 and 3.80 Å"}, "shortest_distances_of_other_pairs_Å": {"K–Nb": 3.93}, "lowest_mixture_of_other_formulas": [{"formula": "K2Nb3S6", "space_group": "Amm2", "share_of_atoms": 0.367, "formation_energy_eV_per_atom": -1.461, "structure_is_from": "the Materials Project"}, {"formula": "Cs3NbSe4", "space_group": "Pnma", "share_of_atoms": 0.267, "formation_energy_eV_per_atom": -1.396}, {"formula": "Cs3NbS4", "space_group": "Pnma", "share_of_atoms": 0.178, "formation_energy_eV_per_atom": -1.522, "structure_is_from": "Alexandria"}, {"formula": "K2Se", "space_group": "Fm-3m", "share_of_atoms": 0.1, "formation_energy_eV_per_atom": -1.292, "structure_is_from": "the Materials Project"}, {"formula": "K3NbS4", "space_group": "Pnma", "share_of_atoms": 0.089, "formation_energy_eV_per_atom": -1.453, "structure_is_from": "the Materials Project"}], "energy_above_that_mixture_meV_per_atom": 49}, "structure": {"cell": {"a": 7.226, "b": 7.825, "c": 8.576, "alpha": 75.8, "beta": 66.41, "gamma": 63.43}, "sites": [["Cs", "2i", 0.2116, 0.4116, 0.1859], ["K", "2i", 0.4254, 0.8251, 0.345], ["Nb", "2i", 0.1142, 0.9476, 0.8236], ["Se", "2i", 0.3027, 0.6219, 0.7438], ["S", "2i", 0.134, 0.1682, 0.597], ["S", "2i", 0.2604, -0.013, 0.01]], "relaxed_in": "r²SCAN+rVV10", "before_relaxation": {"source": "a calculated one from the Open Quantum Materials Database", "space_group": "P-1", "cell": {"a": 7.294, "b": 7.973, "c": 8.58, "alpha": 76.95, "beta": 69.1, "gamma": 65.27}, "sites": [["Cs", "2i", 0.1642, 0.4333, 0.1998], ["K", "2i", 0.415, 0.8179, 0.3549], ["Nb", "2i", 0.1273, 0.9434, 0.8299], ["Se", "2i", 0.3306, 0.6232, 0.7619], ["S", "2i", 0.1421, 0.1539, 0.6002], ["S", "2i", 0.2325, 0.0202, 0.0299]]}}, "notes_on_the_results": {"notes": ["Through its 1 Se and 3 S, Nb shares an edge with 1 Nb. That count leaves out Cs and K.", "The formation energy is relative to bcc Cs, bcc K, bcc Nb, trigonal Se and orthorhombic S₈.", "No moments survive from a start with parallel spins.", "The band gap is indirect, from the zone-boundary point k = (0.5, 0.5, 0) to Γ. The least direct gap lies at the zone-boundary point k = (0.5, 0, 0.5). Here k is in the reciprocal axes of the conventional cell."], "on_the_method": {"known_error": "On compounds with a large volume per atom in our tests, it missed measured formation enthalpies by 0.06 eV per atom and volumes by 1.7% on average. Its competing phases and elements may have used any of our builds. Put on one zero, their energies agreed within 0.13 meV per atom in nine of ten, but about one magnetic run in fifty ended in another state."}}, "run_times": {"relaxation_and_ground_state": ["The learned potential PET-MAD, first guess at the structure, which DFT may not use (12 atoms): 12 s on 4 vCPUs (AMD EPYC).", "r²SCAN+rVV10 single point, 4 runs (12 atoms): from 5 s to 12 s (both of those: 36 k-points, spin-polarised) on 16 vCPUs, summing to 33 s.", "r²SCAN+rVV10 relaxation, 4 runs (12 atoms): from 8 s (18 k-points, 2 steps) to 23 s (36 k-points, 12 steps) on 16 vCPUs, summing to 50 s.", "r²SCAN+rVV10 single point with band energies, 2 runs (12 atoms, 36 k-points): 17 s (bands at 120 k-points) and 30 s (bands at 52 k-points) on 16 vCPUs (Intel Xeon).", "Together these used 35 vCPU-minutes."]}}